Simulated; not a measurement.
{"formula": "MgCr2B6", "space_group": "Immm", "property": "plasma frequency and Fermi velocity", "method": {"name": "r²SCAN", "program": "The DFT code and BoltzTraP2 26.3.1", "known_error": "In our tests on 28 metals, its plasma frequencies missed the measured ones by 13% in the median and were mostly too high, most of all in the magnets Fe and FeSn, at 1.7 and 2.6 times the measured."}, "notes": ["BoltzTraP2 interpolated the bands from 2714 irreducible k-points. The sums over the Fermi surface are at 300 K, without spin–orbit coupling, averaged over magnetic domains. The plasma frequency is Drude's, unscreened. All electrons are taken to have one mean free path λ, which isn't calculated. Correlations that make electrons heavier are left out.", "These are the figures of the magnetic order that is given, and can change much with that order.", "The remaining notes are on the crystal's structure and ground state.", "r²SCAN puts the magnetic metals Cr, Fe and Co too low in energy beside many of their compounds, so one that has been made can seem unstable, most of all where that element is among its competing phases."], "caution": "The crystal's structure or ground state is in some doubt; see the notes after the results.", "structure": {"cell": {"a": 2.976, "b": 6.695, "c": 8.073}, "sites": [["Mg", "2a", 0, 0, 0], ["Cr", "4j", 0.5, 0, 0.3364], ["B", "4h", 0, 0.1344, 0.5], ["B", "8l", 0, 0.2377, 0.3052]], "relaxed_in": "r²SCAN", "starting_structure": "a calculated one, made by putting other elements into a structure from the Materials Project or the Crystallography Open Database and relaxing it with the learned potential PET-OMat"}, "values": {"plasma_frequency_eV": 3.02, "rms_fermi_velocity_1e5_m_per_s": 2.94, "resistivity_times_mean_free_path_1e-16_ohm_m2": 17.4, "lowest_plasma_frequency_eV": 2.53, "highest_plasma_frequency_eV": 3.4, "resistivity_times_mean_free_path_along_best_axis_1e-16_ohm_m2": 14.1, "resistivity_times_mean_free_path_along_worst_axis_1e-16_ohm_m2": 25.4}, "ground_state": {"method": "r²SCAN", "program": "dft", "energy_above_hull_meV_per_atom": 71, "magnetic_order": "antiferromagnetic"}, "notes_on_the_results": {"notes": ["The plasma frequency is 3.40 eV along b, 3.06 along a and 2.53 along c, with a root mean square of 3.02. On their own k-mesh, these sums have 0.36 states per eV and atom at the Fermi level.", "The resistivity times λ is 14.1 × 10⁻¹⁶ Ω m² along b, 16.0 along a and 25.4 along c, with a harmonic mean of 17.4.", "The remaining notes are on the crystal's structure and ground state.", "DFT often gives a metal weak moments that the real one lacks, so this one's may not be real."]}, "run_times": {"this_property": ["r²SCAN single point with band energies (18 atoms, 504 k-points, bands at 144 k-points, spin-polarised): 82 s on 4 vCPUs (AMD EPYC).", "r²SCAN single point with band energies, 8 runs (18 atoms, 504 k-points, spin-polarised): from 16 s to 47 s (both of those: bands at 320 k-points) on 16 vCPUs, summing to 5.0 min.", "r²SCAN single point with band energies, 2 runs (18 atoms, 504 k-points, bands at 679 k-points, spin-polarised): 4 s each on one H100 GPU.", "BoltzTraP2, band interpolation and Boltzmann transport, 4 runs (18 atoms): from 4 s (12 bands, 144 irreducible k-points) to 57 s (14 bands, 2,714 irreducible k-points) on 4 vCPUs (AMD EPYC), summing to 74 s.", "Together these used 91 vCPU-minutes and 9 s of an H100."]}}